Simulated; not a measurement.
{"formula": "Ag3ZnGa7", "space_group": "C2/m", "property": "Bader charges", "method": {"name": "r²SCAN, with Bader's analysis of the density", "program": "our DFT code", "known_error": "In our tests on over 100 crystals, our DFT code's and VASP's mean charges of an element differed by 0.01 e in the median, and by about 0.3 e at most, in perchlorates, where our DFT code's match a calculation with all the electrons."}, "notes": ["Sites are numbered by element in the order of the structure's list, and are given only where an element's atoms differ by 0.05 e or more.", "A Bader charge is not an oxidation state: in a salt it's usually smaller, and in an alloy it also counts how the atoms share the space.", "Our own script averages the atoms' charges, and gives any maximum of the density on a bond between two like atoms of a non-metal or metalloid to those atoms.", "Electrons between the atoms, as in an electride, count as an atom's unless the density has a maximum there."], "values": {"mean_charges_e": {"Ag": -0.18, "Zn": -0.02, "Ga": 0.08}, "charges_of_unlike_sites_e": {"Ag1": -0.31, "Ag2": -0.11, "Ga1": 0.09, "Ga2": 0.02, "Ga3": 0.1}, "mean_basin_volumes_Å3": {"Ag": 19.7, "Zn": 15.8, "Ga": 18.2}}, "structure": {"cell": {"a": 9.859, "b": 8.408, "c": 5.513, "beta": 117.82}, "sites": [["Ag", "2a", 0, 0, 0], ["Ag", "4h", 0, 0.1698, 0.5], ["Zn", "2b", 0, 0.5, 0], ["Ga", "2d", 0, 0.5, 0.5], ["Ga", "4i", 0.2447, 0, 0.9629], ["Ga", "8j", 0.1843, 0.2484, 0.2377]], "relaxed_in": "r²SCAN", "starting_structure": "a calculated one from the Alexandria database"}, "ground_state": {"method": "r²SCAN", "program": "our DFT code", "energy_above_hull_meV_per_atom": 123, "magnetic_order": "none"}, "run_times": {"this_property": ["Our DFT code, r²SCAN single point with Bader charges (11 atoms, 432 k-points): 11 s on 16 vCPUs (AMD EPYC)."]}}